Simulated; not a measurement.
{"formula": "Rh2VGe", "space_group": "Cmcm", "property": "relaxed structure and formation energy", "method": {"name": "r²SCAN", "program": "dft", "known_error": "On magnetic metals in our tests, it missed measured formation enthalpies by 0.08 eV per atom and volumes by 2% on average. Its competing phases and elements may have used any of our builds. Put on one zero, their energies agreed within 0.13 meV per atom in nine of ten, but about one magnetic run in fifty ended in another state."}, "notes": ["A learned potential took the relaxation's first steps, and DFT finished it. No distortion of lower symmetry was looked for, except any that an order of spins or orbitals brings, so the crystal may be unstable against one.", "The hull is built from a list of measured and predicted phases of these elements, in the same method. Most of those were relaxed by a learned potential and then loosely by DFT, which in a few left the potential's cell as it was.", "In our tests the cohesive energies of 22 transition metals missed by 0.4 eV per atom on average, and a compound carries its elements' errors in proportion.", "The states at the Fermi level are averaged over about 0.1 eV.", "The formation energy is relative to fcc Rh, bcc V and diamond Ge.", "r²SCAN can give a metal moments that are too large, or that the real one lacks, and can choose the wrong order."], "values": {"formation_energy_eV_per_atom": -0.504, "energy_above_hull_meV_per_atom": 31, "cohesive_energy_eV_per_atom": 5.36, "band_gap_eV": 0.0, "states_at_fermi_level_per_eV_per_atom": 0.62, "unenhanced_sommerfeld_coefficient_mJ_per_K2_per_mol_of_atoms": 1.47, "density_g_per_cm3": 9.75, "volume_Å3_per_atom": 14.03, "magnetic_order": "antiferromagnetic", "kind_of_order_is_decided_in_this_method": true, "net_moment_μB_per_formula_unit": 0.0, "dimensions_of_bonding": 3, "is_polar": false, "nearest_neighbours_Å": {"Rh–Ge": 2.49, "Rh–V": 2.62}, "neighbours": {"Rh": "3 Ge (1 at 2.49 and 2 at 2.52 Å), 4 V (2 at 2.62 and 2 at 2.78 Å) and 4 Rh (1 at 2.78, 2 at 2.87 and 1 at 2.90 Å)", "V": "8 Rh (4 at 2.62 and 4 at 2.78 Å), 2 Ge at 2.75 Å and 2 V at 2.87 Å", "Ge": "6 Rh (2 at 2.49 and 4 at 2.52 Å), 2 V at 2.75 Å and 2 Ge at 2.87 Å"}, "lowest_mixture_of_other_formulas": [{"formula": "V5Rh6Ge", "space_group": "Immm", "share_of_atoms": 0.6, "formation_energy_eV_per_atom": -0.492, "structure_is_from": "Alexandria"}, {"formula": "RhGe", "space_group": "Pnma", "share_of_atoms": 0.4, "formation_energy_eV_per_atom": -0.558, "structure_is_from": "the Materials Project"}], "energy_above_that_mixture_meV_per_atom": 14}, "structure": {"cell": {"a": 2.87, "b": 10.916, "c": 7.164}, "sites": [["Rh", "8f", 0, 0.1236, 0.0475], ["V", "4c", 0, 0.473, 0.25], ["Ge", "4c", 0, 0.7584, 0.25]], "relaxed_in": "r²SCAN", "before_relaxation": {"source": "a calculated one from the Alexandria database", "space_group": "Cmcm", "cell": {"a": 2.889, "b": 11.061, "c": 7.166}, "sites": [["Rh", "8f", 0, 0.1223, 0.0491], ["V", "4c", 0, 0.4726, 0.25], ["Ge", "4c", 0, 0.7604, 0.25]]}}, "notes_on_the_results": {"notes": ["The crystal lies 31 meV per atom above another structure of this formula, one built by analogy in space group I4/mmm. That structure has a formation energy of −0.535 eV per atom and 13.6 Å³ per atom, and is listed with 4 atoms in its primitive cell. On its own mesh of k-points, that structure's gap is zero in r²SCAN."]}, "run_times": {"relaxation_and_ground_state": ["The learned potential PET-OMat, first guess at the structure, which DFT may not use (8 atoms): 8 s on 4 vCPUs (AMD EPYC).", "r²SCAN single point, 7 runs (8 atoms): from 14 s (540 k-points, spin-polarised, light settings) to 33 s (480 k-points, spin-polarised, light settings) on 4 vCPUs (Intel Xeon), summing to 2.4 min.", "r²SCAN single point, 12 runs (spin-polarised): from 9 s (16 atoms, 216 k-points, light settings) to 3.0 min (32 atoms, 144 k-points, light settings) on 16 vCPUs, summing to 7.6 min.", "r²SCAN relaxation, 3 runs (spin-polarised): from 32 s (16 atoms, 160 k-points, 5 steps) to 46 s (32 atoms, 96 k-points, 6 steps) on 16 vCPUs, summing to 1.9 min.", "r²SCAN single point with band energies (16 atoms, 450 k-points, bands at 197 k-points, spin-polarised): 83 s on 16 vCPUs (Intel Xeon).", "Together these used 3.1 vCPU-hours."]}}